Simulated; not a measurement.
{"film": "amorphous In–Ga–Zn oxide (In:Ga:Zn = 3:2:1)", "defect": "one H in an oxygen vacancy", "method": "Plane-wave PAW DFT in VASP 6.6.1, with the potentials In_d, Ga_d_GW, Zn, O and H, at 450 eV, in a periodic amorphous cell of about 72 metal atoms, made self-consistent at the one k-point (¼, ¼, ¼). Each run begins with a rough one in PBEsol, which in a charged cell gives a BRMIX warning, as it starts from neutral atoms. Every run is a single point at a structure that r²SCAN relaxed in our DFT code, in a cell that a learned potential had quenched. A defect's structure is a minimum from a search about one site. It needn't be the lowest there, nor its charge the stable one. The cell has one defect for about 100 O, and a uniform background cancels any charge. Its O are matched to the perfect film's by the least movement, which also names any vacant site, and a distance from the defect is from the nearest of that site and its H. r²SCAN and LAK are meta-GGAs, and HSE06 is a screened hybrid. A shift is a core electron's binding energy, as XPS sees it, less its element's mean in the perfect cell. An initial-state shift has no hole, and is that of the depth of r²SCAN's 1s level, for the metals too. A shift with the hole comes from the cost in total energy of taking an electron from one atom's O 1s, In 3d, Ga 2p or Zn 2p shell and out of the cell, while the valence electrons relax, without spin, and the atoms and the other core electrons are held. That cost less the 1s level's depth is set against its mean over eight O, or two atoms of that metal, drawn at random from the perfect cell, and the difference is added to the initial-state shift. A defect's cell is aligned with the perfect one on the levels of the half of the atoms that lie furthest from the defect. The atoms described are any hydroxyl's O, the nearest metal to any H on metal and, where electrons are trapped, the nearby metal or pair of metals whose spheres gain most s electrons in r²SCAN. Beside an H, those must also match the metals that hold the electrons in our DFT code. If that leaves no O or no metal, the most changed one is added, which is that within 4 Å whose 1s level the defect moves most, up or down. In, Ga and Zn count as bonded to O within 2.65, 2.35 and 2.5 Å, and to H within 2.45, 2.2 and 2.25, and H to O within 1.3.", "film's_making": "The film is modelled by 8 cubic, periodic and stoichiometric cells of 174 atoms, with no surface and no hydrogen of their own. A learned potential cooled each from a melt, at 10 K/ps from 1,900 to 700 K, at no pressure. r²SCAN relaxed the cells to zero pressure, though a cube keeps a shear stress of about 1 GPa, and aged them: it put a vacancy (neutral, and +2) or a proton at each O, or a hydride beside each metal atom, relaxed, undid that and relaxed again, and kept any form that was over 0.04 eV lower with no O–O or metal–metal bond. A wider search can still find lower ones. A sputtered or ALD film isn't made so, and its structure may differ.", "known_errors": "An initial-state shift can have the wrong sign beside a defect: in our first 450 or so defects, r²SCAN's hole added 0.4 to 1.0 eV at a hydroxyl, and took 0.3 to 1.0 eV from a metal with trapped electrons, 0.2 ± 0.1 from a hydride's metal and 0.1 ± 0.2 from an O beside a vacancy. Beside a charged defect that was alone, with no free carriers, the shifts would be roughly 0.2 eV higher for each positive charge and lower for each negative one, which can be 100% of them, and that isn't added. The few drawn atoms leave the zero of the shifts with a hole unsure by about 0.04 eV, or 8% of a shift of 0.5 eV. In five defects' cells, a cutoff of 600 eV or four k-points moved r²SCAN's shifts by at most 0.01 eV, or 2% of their mean size. Between gases, such shifts were within about 5% of those of PySCF with all electrons, though each metal had only two or three gases. No larger cell was tried, and no second code has repeated a film.", "lab_check": "Against hydroxyls' measured O 1s shifts in eight crystalline hydroxides and oxyhydroxides, r²SCAN's were 14% (0.16 eV) off on average, mostly too small, which passes our bar of 25%. LAK's and HSE06's were 12% off. In amorphous InGaZnO₄, ZnGa₂O₄ and ZnAl₂O₄, seven separations of O 1s from a metal's line, less the same in that metal's own oxide, were 92% (0.23 eV) off in r²SCAN, which misses that bar, though the sources themselves scatter by 0.1 to 0.3 eV. The shifts of metal–metal bonds in GaSe and InSe had the right sign and were 33% too small, but are too few for a test. No shift at a vacancy or a hydride was checked.", "series": "XPS shifts: single H atoms in oxygen vacancies in amorphous In–Ga–Zn oxide (In:Ga:Zn = 3:2:1)", "cell": {"name": "cell 3, site 118", "atoms_with_no_defect": "In36 Ga24 Zn12 O102", "side_Å": 12.99, "film's_density_g/cm³": 6.15}, "charge": "−1", "hydrogen_is": "H on metal", "metals_about_the_vacant_site_in_the_perfect_film": "In2Ga2", "atoms_within_4_Å_of_the_defect_or_described_below,_by_their_numbers_in_this_cell,_xyz_in_Å": "the vacant site: 0.52 0.13 0.61; H 173: 0.00 0.00 0.00; Ga 57: -0.80 1.01 -0.93; Ga 51: 1.78 -0.78 0.19; In 29: 1.43 0.91 2.32; O 125: 1.49 -1.16 -1.62; O 95: -2.46 0.30 0.51; O 167: -0.58 1.19 2.84; O 135: -1.42 -0.03 -2.32; Zn 66: -0.29 -1.66 -2.18; In 3: -1.63 -0.59 2.21; O 151: -1.14 2.65 -0.17; O 147: 0.67 1.97 -2.00; O 164: 1.67 -2.51 0.98; O 74: 2.64 2.46 0.46; O 134: 3.53 -0.16 -0.39; O 73: -0.80 -3.08 -0.93; O 158: -1.51 -2.62 1.53; O 168: 2.01 -0.64 3.78; Ga 39: 0.19 -3.59 0.65; Ga 42: 2.32 2.64 -1.34; Ga 40: 4.09 1.29 0.57; In 2: -2.95 2.37 0.89", "about_this_form": ["In r²SCAN this form's highest filled level lies over the conduction edge or within 0.3 eV of it, so in a larger cell the band may take its electrons.", "Its H is bonded as at charge +1, and metals nearby trap the two further electrons. Except in Ga-rich films with no In, such forms nearly always lie over their site's form at +1 in HSE06, even with the Fermi level at the conduction edge."], "atoms": [{"line": "O 1s of atom 125", "is": "the most changed O within 4 Å", "neighbours_(and_how_many_O_each_metal_has)": "Ga at 1.88 Å (3 O), Zn at 1.93 Å (4 O), In at 2.14 Å (6 O)", "from_the_defect_Å": 2.49, "in_the_perfect_film": "Ga at 1.81 Å (4 O), Zn at 1.95 Å (4 O), In at 2.18 Å (6 O)", "moved_from_there_Å": 0.32, "initial-state_shift_in_r²SCAN_eV": -0.47, "of_which_the_change_from_the_perfect_film_eV": -0.42, "shift_with_the_hole_eV": {"r²SCAN": -0.57, "LAK": -0.6, "HSE06": -0.6}}, {"line": "Ga 2p of atom 57", "is": "the nearest metal to an H on metal", "neighbours": "O at 1.83, 1.84, 2.06 and 2.30 Å; H at 1.59 Å; nearest metal Zn at 3.00 Å", "from_the_defect_Å": 1.59, "in_the_perfect_film": "O at 1.84, 1.86, 1.97, 2.05 and 2.13 Å; nearest metal In at 3.08 Å", "moved_from_there_Å": 0.24, "initial-state_shift_in_r²SCAN_eV": -0.13, "of_which_the_change_from_the_perfect_film_eV": -0.15, "shift_with_the_hole_eV": {"r²SCAN": -0.46, "LAK": -0.46, "HSE06": -0.51}}, {"line": "In 3d of atom 29", "is": "a metal with a share of the trapped electrons", "neighbours": "O at 2.10, 2.20 and 2.21 Å; nearest metal Ga at 2.74 Å", "from_the_defect_Å": 2.1, "in_the_perfect_film": "O at 2.07, 2.14, 2.16, 2.24, 2.25 and 2.62 Å; nearest metal Ga at 3.10 Å", "moved_from_there_Å": 0.17, "s_electrons_gained_in_r²SCAN": 0.2, "initial-state_shift_in_r²SCAN_eV": 0.25, "of_which_the_change_from_the_perfect_film_eV": -0.15, "shift_with_the_hole_eV": {"r²SCAN": -0.35, "LAK": -0.37, "HSE06": -0.37}}, {"line": "Ga 2p of atom 51", "is": "a metal with a share of the trapped electrons", "neighbours": "O at 1.88, 1.90 and 1.94 Å; H at 1.96 Å; nearest metal In at 2.74 Å", "from_the_defect_Å": 1.61, "in_the_perfect_film": "O at 1.81, 1.84, 1.85 and 1.88 Å; nearest metal Ga at 3.10 Å", "moved_from_there_Å": 0.39, "s_electrons_gained_in_r²SCAN": 0.05, "initial-state_shift_in_r²SCAN_eV": 0.18, "of_which_the_change_from_the_perfect_film_eV": 0.09, "shift_with_the_hole_eV": {"r²SCAN": -0.43, "LAK": -0.49, "HSE06": -0.45}}], "other_atoms_within_4_Å": {"columns": "the atom (and its neighbours), its distance from the defect in Å, its initial-state shift in r²SCAN, and the change in that from the perfect film, in eV", "rows": ["O 95 (In3Ga) 2.53 -0.06 -0.17", "O 167 (In2Ga) 2.71 -0.12 0.09", "O 135 (InGaZn) 2.71 -0.14 0.03", "Zn 66 (4 O) 2.76 -0.25 -0.01", "In 3 (5 O, was 6 O) 2.77 -0.01 0.01", "O 151 (In2Ga) 2.89 -0.35 0.03", "O 147 (InGa3, was Ga3) 2.89 0.33 0.05", "O 164 (Ga3) 2.90 0.23 -0.20", "O 74 (Ga2Zn, was InGa2Zn) 3.15 0.34 -0.09", "O 134 (InGa2) 3.19 0.33 -0.31", "O 73 (In2GaZn) 3.32 -0.01 0.03", "O 158 (In3Ga) 3.39 0.30 0.07", "O 168 (In2Ga) 3.59 -0.21 0.06", "Ga 39 (5 O) 3.65 0.27 0.01", "Ga 42 (4 O) 3.66 -0.01 0.07", "Ga 40 (4 O) 3.76 -0.21 -0.24", "In 2 (5 O) 3.88 -0.24 -0.10"]}, "initial-state_shifts_in_r²SCAN_of_the_cell's_101_O": {"mean_change_from_the_perfect_film_of_the_12_within_4_Å_eV": -0.07, "greatest_eV": {"here": 0.71, "at_the_same_sites_in_the_perfect_film": 0.74}, "number_over_+0.8_eV": {"here": 0, "at_the_same_sites_in_the_perfect_film": 0}}, "rough_addition_to_the_shifts_beside_the_defect_if_it_were_alone,_with_no_background_or_free_carriers,_as_a_point_charge_in_the_film's_calculated_static_permittivity_eV": -0.18, "mean_seconds_for_one_hole_on_16_vCPUs,_with_the_last_two_starting_from_r²SCAN's_orbitals": {"the start in PBEsol": 265, "r²SCAN": 423, "LAK": 572, "HSE06": 2988}, "run_times": ["r²SCAN ground state, with core levels and field gradients, in VASP, 2 runs (174 atoms): 781 to 928 s each on 16 vCPUs (AMD EPYC, Intel Xeon).", "single points with a core hole in r²SCAN, then LAK, then HSE06, in VASP, 4 runs (174 atoms): 3,487 to 5,221 s each on 16 vCPUs (AMD EPYC, Intel Xeon).", "LAK ground state, with core levels and field gradients, in VASP (174 atoms): 977 s on 16 vCPUs (AMD EPYC).", "HSE06 ground state, with core levels and field gradients, in VASP (174 atoms): 3,252 s on 16 vCPUs (AMD EPYC)."]}